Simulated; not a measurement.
{"material": "amorphous Hf₆₃Zr₂₂Ti₁₅ oxide", "family": "amorphous high-κ oxides", "design": {"base": "Hf", "second": "Zr", "second_percent": 22, "third": "Ti", "third_percent": 15, "fourth": null, "fourth_percent": 0, "nitrogen": 0}, "nominal_atomic_percent": {"Hf": 21.0, "O": 66.67, "Ti": 5.0, "Zr": 7.33}, "method": "One cell of this glass, which learned potentials quenched from the melt and DFT then relaxed. One cell's values scatter about the glass's. Springs kept the hot anions from pairing. So fast a quench leaves more disorder than a real glass has, and the composition may really crystallise or unmix. VASP then calculated the cells in r²SCAN+rVV10 at one k-point, without spin. A cell counts as relaxed if no force is over 0.15 eV/Å. A learned potential proposes how the ions follow a strain or a field, and directions in which it slides are pinned. That can leave one cell's modulus a fifth too high. The moduli are Voigt's averages, an upper bound. Neighbours are counted within 1.32 times the cation's usual distance to its three nearest anions, and their means are over the cations. The mean bond length averages each kind of bond's median. The formation energy is from the elements' crystals and molecules, whose runs had their own cutoff and k-meshes, with no correction. The electrons' responses are plain r²SCAN's. The spectrum is of independent electrons on a finer mesh, with the empty bands raised by HSE06's shift. Tauc's line is fitted where α is 30,000 to 200,000 per cm, and no gap is given where it ends well below the cells' lowest transitions. The index is at 633 nm, from ε∞ in a finite field, with that spectrum's dispersion.", "check_against_measurements": {"summary": "Against measurements on dense films and bulk glasses of oxides and oxynitrides, this method's mean error, and its root-mean-square error in a change, were: density 1% low and 5% (45 cases); Young's modulus 18% low and 21% (29 cases); index 1% high and 3% (34 cases); dielectric constant κ 3% low and 37% (76 cases); Tauc gap 13% low and 23% (31 cases, and 1 with no value). Over amorphous materials of all sorts, they were 1% high and 2% for 50 bond lengths, and 1% high and 13% for 53 coordination numbers. No formation energy or thermal conductivity was compared.", "properties": {"density": {"bar": "met", "least_change_taken_as_resolved": "12%"}, "Young's modulus": {"bar": "missed, with an error in a change of 21% (23% among films), against a bar of 11% and 64% for predicting no change", "least_change_taken_as_resolved": "26%"}, "refractive index": {"bar": "missed, with an error in a change of 4.1% among films, against a bar of 3.5% and 19% for predicting no change", "least_change_taken_as_resolved": "7%"}, "dielectric constant κ": {"bar": "missed, with an error in a change of 37% (45% among films), against a bar of 15% and 90% for predicting no change", "least_change_taken_as_resolved": "57%"}, "Tauc gap": {"bar": "missed, with an error in a change of 23%, against a bar of 9% and 39% for predicting no change", "least_change_taken_as_resolved": "26%"}, "mean bond length": {"bar": "missed, with an error in a change of 2.7% among films, against a bar of 2% and 22% for predicting no change", "least_change_taken_as_resolved": "4%"}, "mean coordination number": {"bar": "missed, with an error in a change of 13% (15% among films), against a bar of 10% and 69% for predicting no change", "least_change_taken_as_resolved": "17%"}}}, "atoms_in_the_cell": {"Hf": 21, "O": 66, "Ti": 5, "Zr": 7}, "density_g_per_cm3": 8.051, "youngs_modulus_gpa": 154.876, "mean_coordination": 6.545, "mean_bond_length_angstrom": 2.1, "formation_energy_ev_per_atom": -3.644, "static_dielectric_constant": 22.188, "refractive_index": 2.186, "tauc_gap_ev": 4.456, "bulk_modulus_gpa": 147.867, "shear_modulus_gpa": 58.425, "electronic_dielectric_constant": 4.612, "hse06_gap_between_levels_at_gamma_ev": 4.523, "failures": [], "structure_from_the_learned_potential": {"cubic_cell_side_angstrom": 10.561, "positions_angstrom": {"Hf": [[6.007, 6.838, 3.403], [9.915, 5.436, 7.235], [7.059, 0.777, 10.508], [8.788, 5.355, 4.092], [5.28, 8.801, 1.053], [8.677, 10.352, 7.934], [6.299, 4.767, 7.091], [7.546, 6.662, 10.215], [6.928, 3.609, 1.896], [1.548, 3.693, 10.191], [7.499, 0.574, 3.269], [9.111, 3.694, 9.735], [9.479, 8.411, 2.477], [4.846, 3.987, 10.012], [5.809, 1.445, 6.608], [8.761, 2.514, 6.127], [2.484, 8.995, 2.381], [3.381, 4.927, 2.702], [1.585, 0.69, 7.75], [1.223, 6.71, 4.684], [0.033, 10.315, 5.04]], "O": [[6.217, 7.046, 1.445], [7.64, 5.931, 6.032], [9.847, 4.135, 5.471], [6.013, 5.389, 9.016], [3.263, 2.927, 3.175], [10.447, 2.51, 0.726], [3.045, 4.281, 8.855], [6.907, 4.986, 3.43], [9.716, 10.358, 1.936], [2.88, 9.873, 8.916], [1.312, 5.932, 6.75], [5.382, 3.068, 7.932], [7.72, 0.781, 6.319], [2.267, 6.854, 2.782], [3.331, 8.402, 0.531], [2.21, 7.204, 8.825], [2.355, 5.161, 0.893], [6.829, 3.159, 5.827], [7.779, 4.708, 0.306], [8.081, 7.258, 3.633], [9.585, 9.197, 6.509], [9.866, 6.774, 5.507], [2.806, 7.574, 5.548], [0.788, 7.945, 0.917], [8.902, 6.31, 8.72], [4.685, 10.305, 6.721], [2.124, 4.932, 4.488], [8.351, 3.885, 7.775], [4.511, 8.358, 2.967], [0.707, 8.771, 3.736], [6.611, 0.563, 8.424], [0.321, 9.884, 8.949], [10.346, 6.311, 3.001], [5.833, 0.236, 4.522], [5.142, 10.406, 10.193], [7.277, 8.806, 7.474], [8.496, 9.962, 9.968], [6.116, 8.074, 9.824], [6.094, 8.075, 5.059], [0.767, 3.647, 2.906], [6.154, 2.608, 0.015], [3.452, 1.604, 8.242], [1.616, 10.104, 6.155], [4.245, 5.096, 6.746], [0.747, 1.366, 3.953], [0.214, 4.073, 8.599], [6.038, 2.125, 2.943], [1.634, 10.338, 0.847], [4.448, 7.807, 7.34], [8.639, 9.567, 4.154], [8.081, 1.773, 1.546], [8.897, 1.77, 4.177], [3.111, 10.139, 4.064], [1.333, 1.637, 9.602], [5.041, 4.561, 1.397], [8.831, 1.708, 9.398], [6.796, 10.048, 1.674], [4.535, 5.738, 3.979], [8.778, 7.513, 0.906], [8.877, 3.895, 2.682], [1.741, 2.674, 6.675], [3.325, 2.731, 0.305], [10.509, 5.005, 0.303], [3.956, 0.165, 1.798], [10.149, 1.141, 6.895], [4.06, 2.256, 5.578]], "Ti": [[1.838, 8.602, 9.809], [10.068, 2.464, 2.616], [3.442, 3.175, 7.293], [3.085, 6.539, 7.209], [0.809, 6.158, 1.401]], "Zr": [[10.276, 0.458, 0.077], [3.234, 0.774, 10.48], [1.807, 2.971, 4.623], [4.316, 1.223, 3.533], [5.434, 9.287, 8.372], [4.299, 8.969, 5.285], [8.081, 8.057, 5.711]]}}, "structure_relaxed_by_dft": {"cubic_cell_side_angstrom": 10.543, "positions_angstrom": {"Hf": [[5.99, 6.832, 3.406], [9.899, 5.423, 7.216], [7.034, 0.78, 10.486], [8.775, 5.353, 4.082], [5.257, 8.788, 1.058], [8.679, 10.333, 7.935], [6.306, 4.753, 7.084], [7.517, 6.651, 10.207], [6.92, 3.611, 1.9], [1.533, 3.688, 10.164], [7.501, 0.556, 3.258], [9.085, 3.688, 9.706], [9.476, 8.39, 2.478], [4.837, 3.985, 9.995], [5.801, 1.444, 6.608], [8.752, 2.503, 6.096], [2.472, 8.978, 2.381], [3.371, 4.906, 2.686], [1.588, 0.711, 7.743], [1.226, 6.685, 4.675], [0.075, 10.262, 5.067]], "O": [[6.197, 7.027, 1.44], [7.641, 5.907, 6.011], [9.837, 4.135, 5.458], [6.006, 5.392, 9.008], [3.274, 2.907, 3.156], [10.401, 2.551, 0.68], [3.04, 4.296, 8.835], [6.903, 4.985, 3.419], [9.689, 10.352, 1.956], [2.858, 9.868, 8.911], [1.315, 5.916, 6.733], [5.375, 3.069, 7.926], [7.721, 0.778, 6.326], [2.274, 6.832, 2.771], [3.308, 8.384, 0.527], [2.173, 7.212, 8.809], [2.351, 5.161, 0.87], [6.814, 3.148, 5.82], [7.764, 4.696, 0.308], [8.068, 7.256, 3.625], [9.587, 9.174, 6.508], [9.851, 6.775, 5.498], [2.822, 7.525, 5.53], [0.769, 7.959, 0.958], [8.88, 6.283, 8.708], [4.674, 10.294, 6.709], [2.099, 4.896, 4.47], [8.337, 3.876, 7.747], [4.499, 8.348, 2.979], [0.719, 8.734, 3.74], [6.591, 0.566, 8.413], [0.298, 9.898, 8.925], [10.336, 6.294, 2.996], [5.837, 0.236, 4.521], [5.124, 10.387, 10.175], [7.27, 8.799, 7.479], [8.485, 9.951, 9.976], [6.107, 8.075, 9.816], [6.072, 8.052, 5.076], [0.809, 3.601, 2.839], [6.153, 2.61, 0.01], [3.456, 1.617, 8.241], [1.656, 10.051, 6.187], [4.249, 5.077, 6.73], [0.704, 1.359, 3.989], [0.212, 4.058, 8.571], [6.04, 2.106, 2.908], [1.62, 10.328, 0.861], [4.43, 7.79, 7.343], [8.645, 9.563, 4.164], [8.087, 1.769, 1.525], [8.835, 1.821, 4.147], [3.075, 10.134, 4.056], [1.333, 1.63, 9.6], [5.035, 4.549, 1.398], [8.813, 1.696, 9.353], [6.777, 10.029, 1.673], [4.531, 5.705, 3.969], [8.765, 7.492, 0.911], [8.882, 3.908, 2.656], [1.749, 2.67, 6.668], [3.314, 2.737, 0.302], [10.493, 5.02, 0.271], [3.96, 0.134, 1.791], [10.153, 1.131, 6.861], [4.04, 2.25, 5.558]], "Ti": [[1.812, 8.601, 9.804], [10.035, 2.464, 2.597], [3.438, 3.189, 7.279], [3.079, 6.518, 7.205], [0.806, 6.147, 1.385]], "Zr": [[10.243, 0.478, 0.085], [3.229, 0.778, 10.468], [1.825, 2.935, 4.613], [4.327, 1.215, 3.513], [5.413, 9.271, 8.361], [4.273, 8.958, 5.276], [8.068, 8.051, 5.709]]}}, "run_times": ["melt and quench on the learned potential PET-MAD-S 1.6 (with VASP's single points, to correct its pressure), 6 runs (99 to 102 atoms): 5,166 to 8,973 s each on 4 vCPUs (AMD EPYC, Intel Xeon).", "r²SCAN+rVV10 relaxation in VASP, 6 runs (99 to 102 atoms): 295 to 9,834 s each on 16 vCPUs (AMD EPYC, Intel Xeon).", "r²SCAN response to a field in VASP, 4 runs (99 to 102 atoms): 966 to 1,153 s each on 16 vCPUs (Intel Xeon).", "r²SCAN+rVV10 force constants in VASP, 4 runs (99 to 102 atoms): 782 to 1,174 s each on 16 vCPUs (AMD EPYC, Intel Xeon).", "r²SCAN+rVV10 elastic constants in VASP, 6 runs (99 to 102 atoms): 1,197 to 2,695 s each on 16 vCPUs (AMD EPYC, Intel Xeon).", "HSE06 levels in VASP, 4 runs (99 to 102 atoms): 181 to 387 s each on 16 vCPUs (AMD EPYC, Intel Xeon).", "r²SCAN optical spectrum in VASP, 4 runs (99 to 102 atoms): 573 to 1,165 s each on 16 vCPUs (AMD EPYC, Intel Xeon)."]}